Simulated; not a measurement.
{"formula": "K2PaF7", "space_group": "C2/c", "property": "surface energy and band edges", "of": {"face": "(1 0 -1)", "termination": "F, with K at 0.52 Å beneath it as cut"}, "method": {"name": "r²SCAN on a slab, with HSE06 for the band edges that are marked so", "program": "dft", "known_error": "In our tests on ten faces, ionisation energies were on average 0.4 eV off in HSE06 and 0.8 in r²SCAN, and up to 1.1 and 1.7 too low (MgO), and seven faces' affinities 0.3 and 0.4 eV off on average, and up to 0.9 and 1.2; the surface energy is untested."}, "notes": ["The cut parts a slightly buckled plane of atoms, and a face that ends in the whole plane can have very different values.", "The cut breaks 21.3 K–F (2.67 to 3.44 Å) and 5.3 Pa–F (2.50 Å) bonds per nm², for the two new faces together.", "The slab is bare and stoichiometric. A learned potential (PET-OMat) chose its cut and starting positions, from which r²SCAN relaxed it, with its middle held. A reconstruction may have been missed.", "The remaining notes are on the crystal's structure and ground state.", "Few compounds of Pa have been made, so a missing competing phase is likelier than usual.", "Where empty 5f levels set the gap, that in r²SCAN can be far narrower than a hybrid functional's, and we haven't tested it against measurement.", "With spin–orbit coupling a gap in r²SCAN is usually too narrow, so it needn't be nearer the real one than the gap without."], "values": {"surface_energy_J_per_m2": 0.26, "ionisation_energy_eV": 8.33, "electron_affinity_eV": 3.71, "ionisation_energy_hse06_eV": 9.47, "electron_affinity_hse06_eV": 3.11, "gap_at_face_eV": 4.63, "tensile_surface_stress_averaged_over_directions_N_per_m": 0.0, "outer_atoms_move_out_from_slab_middle_A": {"F": -0.1}}, "structure": {"cell": {"a": 13.697, "b": 6.71, "c": 8.14, "beta": 125.32}, "sites": [["K", "8f", 0.1758, 0.008, 0.2479], ["Pa", "4e", 0, 0.5243, 0.25], ["F", "4e", 0, 0.8516, 0.25], ["F", "8f", 0.0766, 0.3647, 0.068], ["F", "8f", 0.1142, 0.2768, 0.4342], ["F", "8f", 0.1783, 0.3828, 0.8539]], "relaxed_in": "r²SCAN", "starting_structure": "a measured one from the Crystallography Open Database", "slab": {"atoms": 100, "thickness_A": 20.3, "surface_cell": {"a": 6.71, "b": 11.18, "gamma": 90.0}}}, "ground_state": {"method": "r²SCAN", "program": "dft", "energy_above_hull_meV_per_atom": 0, "magnetic_order": "none"}, "notes_on_the_results": {"notes": ["The values leave out spin–orbit coupling, which takes the crystal's gap from 4.63 to 4.31 eV, and can move both band edges."]}, "run_times": {"this_property": ["The learned potential PET-OMat, first guess at the structure, which DFT may not use (20 atoms): 10 s on 4 vCPUs (Intel Xeon).", "The learned potential PET-OMat, screening and relaxations of candidate slabs, 3 runs (at most 128 atoms): from 2.7 min (1 face) to 9.0 min (15 faces) on 16 vCPUs, summing to 15 min.", "r²SCAN relaxation in a fixed cell, 6 runs (cell with vacuum): from 33 s (40 atoms, 9 k-points, 7 steps) to 61 s (100 atoms, 6 k-points, 6 steps) on 16 vCPUs (AMD EPYC), summing to 4.1 min.", "r²SCAN single point, 7 runs (cell with vacuum): from 13 s (40 atoms, 9 k-points) to 41 s (100 atoms, 6 k-points) on 16 vCPUs (AMD EPYC), summing to 2.7 min.", "r²SCAN single point, 5 runs: from 15 s (20 atoms, 36 k-points) to 38 s (40 atoms, 4 k-points, cell with vacuum) on 4 vCPUs, summing to 2.0 min.", "r²SCAN single point with band energies, 3 runs (cell with vacuum): from 39 s (60 atoms, 9 k-points, bands at 20 k-points) to 72 s (100 atoms, 6 k-points, bands at 14 k-points) on 16 vCPUs (AMD EPYC), summing to 2.5 min.", "r²SCAN single point with band energies (20 atoms, 3×3×3 k-mesh, bands at 1 k-point): 10 s on 4 vCPUs (Intel Xeon).", "HSE06 single point with band energies (20 atoms, 3×3×3 k-mesh, bands at 6 k-points): 2.2 min on 16 vCPUs (AMD EPYC).", "HSE06 single point, 3 runs (4 k-points, cell with vacuum): from 10 min (40 atoms) to 59 min (60 atoms) on 16 vCPUs (AMD EPYC), summing to 81 min.", "Together these used 29 vCPU-hours.", "These runs were for 3 cuts of its faces together."]}}